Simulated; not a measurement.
{"formula": "Ni31Si12", "space_group": "P321", "property": "relaxed structure and ground state", "method": {"name": "r²SCAN0", "program": "dft", "in_general": "The crystal is relaxed with density functional theory in a plane-wave PAW code, using r²SCAN0, a hybrid of r²SCAN with a quarter of exact exchange, with spin. DFT starts from a learned potential's guess (PET-MAD or PET-OMat) where that lies near the starting structure, and from the starting structure too where the guess goes far. A few collinear magnetic orders are tried wherever a moment survives, and the relaxation keeps the starting symmetry unless such an order lowers it. All this is at 0 K, for perfectly ordered crystals, without zero-point energy, spin–orbit coupling, a Hubbard U or long-range dispersion forces. Here r²SCAN relaxes each crystal first and searches its magnetic orders. r²SCAN0 then relaxes it again on a coarser k-mesh, and its energy is corrected to the usual mesh by the change that r²SCAN shows between the two. In HSE06, where we tested it, that leaves an error of about 2 meV per atom in an insulator, and up to 20 in a metal. Where both functionals give a crystal no moments and a gap of over 0.15 eV, and r²SCAN shows that the coarser mesh displaces its structure, that is corrected in the same way.", "caveats": ["Elemental Ni's magnetic order and energy are in doubt, since its d orbitals have several states. In our tests in HSE06, a ferromagnet of lower symmetry lay 0.05 eV per atom below the cubic one that was compared.", "In a magnetic alloy or element, r²SCAN0 has several states of the d orbitals, and one of lower symmetry may lie below this one. In our tests in HSE06 one did in four of eight such metals, by 0.04 to 0.21 eV per atom."]}, "notes": ["In a magnetic alloy or element, r²SCAN0 has several states of the d orbitals, and one of lower symmetry may lie below this one. In our tests in HSE06 one did in four of eight such metals, by 0.04 to 0.21 eV per atom.", "r²SCAN0 began from r²SCAN's result, and ran on a coarser k-mesh. Its energy is corrected to the usual mesh by the change that r²SCAN shows between the two, which in a metal leaves it uncertain by 5 to 20 meV per atom.", "Elemental Ni's magnetic order and energy are in doubt, since its d orbitals have several states. In our tests in HSE06, a ferromagnet of lower symmetry lay 0.05 eV per atom below the cubic one that was compared."], "values": {"volume_Å3_per_atom": 10.63, "density_g_per_cm3": 7.84, "formation_energy_eV_per_atom": -0.367, "band_gap_eV": 0.0, "magnetic_order": "ferrimagnetic", "net_spin_moment_μB_per_formula_unit": 0.34, "largest_atomic_spin_moment_μB": 1.35}, "structure": {"cell": {"a": 6.567, "c": 12.236}, "sites": [["Ni", "1a", 0, 0, 0], ["Ni", "2c", 0, 0, 0.4014], ["Ni", "2d", "1/3", "2/3", 0.0621], ["Ni", "2d", "1/3", "2/3", 0.5752], ["Ni", "6g", 0.0327, 0.3588, 0.1939], ["Ni", "6g", 0.0402, 0.7036, 0.7005], ["Ni", "6g", 0.0595, 0.6961, 0.905], ["Ni", "6g", 0.0927, 0.4304, 0.4078], ["Si", "2c", 0, 0, 0.2004], ["Si", "2d", "1/3", "2/3", 0.2689], ["Si", "2d", "1/3", "2/3", 0.7921], ["Si", "3e", 0.3534, 0, 0], ["Si", "3f", 0.6952, 0, 0.5]], "relaxed_in": "r²SCAN0", "starting_structure": "a measured one from the Crystallography Open Database", "before_relaxation": {"space_group": "P321", "cell": {"a": 6.671, "c": 12.288}, "sites": [["Ni", "1a", 0, 0, 0], ["Ni", "2c", 0, 0, 0.4049], ["Ni", "2d", "1/3", "2/3", 0.0667], ["Ni", "2d", "1/3", "2/3", 0.5717], ["Ni", "6g", 0.034, 0.358, 0.1935], ["Ni", "6g", 0.038, 0.702, 0.6983], ["Ni", "6g", 0.064, 0.691, 0.9046], ["Ni", "6g", 0.079, 0.413, 0.4036], ["Si", "2c", 0, 0, 0.213], ["Si", "2d", "1/3", "2/3", 0.274], ["Si", "2d", "1/3", "2/3", 0.775], ["Si", "3e", 0.349, 0, 0], ["Si", "3f", 0.682, 0, 0.5]]}}, "measured": ["Measured at an unlisted temperature: a = 6.671 Å and c = 12.288 Å (Frank and Schubert, Acta Crystallographica B 27, 916, 1971; COD 2106046). The relaxed volume is 3.5% smaller. In the measured cell, the relaxed fractional coordinates put every atom within 0.21 Å of its measured place. One Ni atom's 4 nearest Si in the measured crystal lie at a mean of 2.46 Å, and in the relaxed one the same atoms lie at a mean of 2.51 Å. Either the calculation or the measurement may be at fault, since published coordinates are often much less sure than the cell."], "notes_on_the_results": {"notes": ["Relaxed Ni₃₁Si₁₂: space group P321, 43 atoms in the primitive cell, 10.63 Å³ per atom, 7.84 g/cm³", "Neighbours: Ni1 has 5 Si (3 at 2.32 and 2 at 2.45 Å) and 6 Ni at 2.50 Å. Ni2 has 4 Si (3 at 2.34 and 1 at 2.46 Å) and 7 Ni (1 at 2.41, 3 at 2.43 and 3 at 2.58 Å). Ni3 has 4 Si (3 at 2.26 and 1 at 2.53 Å) and 9 Ni (3 at 2.52, 3 at 2.57 and 3 at 2.71 Å). Ni4 has 4 Si (3 at 2.47 and 1 at 2.65 Å) and 9 Ni (3 at 2.55, 3 at 2.56 and 3 at 2.58 Å). Ni5 has 4 Si at 2.20 to 2.38 Å and 8 Ni at 2.42 to 2.66 Å [anticuboctahedron]. Ni6 has 4 Si at 2.34 to 2.47 Å and 9 Ni at 2.43 to 2.88 Å. Ni7 has 5 Si at 2.28 to 2.82 Å and 8 Ni at 2.42 to 2.71 Å. Ni8 has 3 Si (1 at 2.25, 1 at 2.31 and 1 at 2.39 Å) and 10 Ni at 2.49 to 2.88 Å. Si1 has 11 Ni at 2.26 to 2.56 Å. Si2 has 10 Ni at 2.20 to 2.53 Å. Si3 has 10 Ni (9 at 2.33 to 2.35 and 1 at 2.65 Å). Si4 has 11 Ni (9 at 2.26 to 2.39 and 2 at 2.82 Å). Si5 has 10 Ni at 2.25 to 2.47 Å. The shortest Si–Si distance is 3.32 Å.", "Formation energy: −0.367 eV per atom, from fcc Ni (space group Fm-3m, antiferromagnetic in the lowest state that our search found in r²SCAN0, unlike the real metal) and Si (space group Fd-3m).", "Magnetism: ferrimagnetic, with a net moment of 0.34 μB per formula unit (μ₀M = 0.009 T). Spins are opposed in all of the Ni4–Ni6 pairs at 2.56 Å and in none of the Ni6–Ni6 pairs at 3.56 Å. The moments within atomic spheres, whose radii are about 0.4 of each atom's shortest bond and so grow with it, are Ni1 −0.48, Ni2 0.18, Ni3 0.08, Ni4 −1.35, Ni6 0.77, Ni7 −0.09, Ni8 −0.13 μB. r²SCAN gives smaller moments or none. These came from a start with parallel high spins in r²SCAN0, which ended 15 meV per atom below its run from r²SCAN's state, before any atom moved. Opposed spins of that size weren't tried, so they may lie lower.", "r²SCAN had relaxed the crystal to 10.65 Å³ per atom.", "Band gap (r²SCAN0): none, so it is a metal."]}, "run_times": {"this_calculation": ["The learned potential PET-OMat, first guess at the structure, which DFT may not use (43 atoms): 7 s on 4 vCPUs (AMD EPYC).", "r²SCAN single point, 7 runs (43 atoms): from 20 s (81 k-points, light settings) to 2.4 min (243 k-points, spin-polarised) on 16 vCPUs, summing to 8.8 min.", "r²SCAN single point, 3 runs (43 atoms, 18 k-points): from 23 s to 61 s (spin-polarised) on 4 vCPUs (AMD EPYC), summing to 2.4 min.", "r²SCAN relaxation (43 atoms, 108 k-points, 5 steps): 49 s on 16 vCPUs (Intel Xeon).", "r²SCAN0 single point, 3 runs (43 atoms, 18 k-points): from 6.4 min to 3.4 h (spin-polarised) on 32 vCPUs, summing to 3.6 h.", "r²SCAN0 relaxation, 2 runs (43 atoms, 18 k-points): 25 min (5 steps) and 6.7 h (spin-polarised, 8 steps) on 32 vCPUs (Intel Xeon).", "Together these used 348 vCPU-hours."]}}